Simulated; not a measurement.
{"step": "Mo(N(CH3)2)2* + O* → Mo(CH3NCH2)(N(CH3)2)* + OH*", "face": "Mo(110)", "about": "Part of a network of reactions for the thermal atomic layer deposition of Mo on itself. The slab was cut from the crystal at rev-vdW-DF2's lattice (a = 3.149 Å), and is 6.7 Å thick, with its lowest 50% of atoms held. In rev-vdW-DF2's tests of this slab with Cl, CO and an adatom, a finer k-mesh than the energies' moved an energy of adsorption by up to 0.03 eV (1.5%), a wider cell (where the site was the same) by 0.02 eV (0.8%), and more held layers by 0.02 eV (0.9%), where the percentages are of those energies' mean size. ", "method": "Plane-wave PAW DFT in our DFT code. rev-vdW-DF2 made the structures and vibrations, from starts that learned potentials proposed, and r²SCAN+rVV10, optB88-vdW and RPBE are single points on those structures. optB88-vdW is close kin to rev-vdW-DF2, so their agreement shows little, and RPBE has no dispersion, so it binds large fragments too weakly. A star marks what is adsorbed. Each fragment is alone in its cell on a clean face, where a film that grows is crowded and rough. Energies are electronic, with no zero-point energy unless they say so. The slab is Mo64, with its lowest 32 atoms held, in a cell of 1.12 nm² by 25 Å, with a dipole correction. Its k-mesh is 2×2 shifted for structures and 3×3 for energies, which are extrapolated from a Gaussian smearing of 0.2 eV. Each energy had a search for lower electronic states. rev-vdW-DF2's also tested for a magnet, and the other methods have spin only where it found one. Wavenumbers are with the slab held still, so by the reduced mass the stretch of a bond to one of its atoms is too low, by up to about half where that atom is much the lighter. Reactants and products are each at their lowest found, and apart, from runs that aren't among those timed here. Atoms count as bonded within 1.22 times the sum of their covalent radii plus 0.1 Å, and hollows of different stacking aren't told apart.", "search": "The learned potential PET-MAD began 18 scans and 40 guesses with the bonds half made, and refined the lowest, which it also tried at 24 other places. Another learned potential climbed from 32 copies of the lowest tops. DFT tried 3 of the lowest paths, and a lower one may exist. Moves between sites and conformers are taken to be faster than the step. One calculator jumped between all these structures, which is the likely cause of any warning on its trajectory's energy.", "known_errors": ["Against 15 barriers of small molecules on Ru, Rh, Ir and NiAl, derived from measurements (three are those of functionals that match molecular beams, one of them RPBE), the mean absolute error was 0.41 eV (46% of the mean size) in rev-vdW-DF2, 0.50 (55%) in r²SCAN+rVV10, 0.35 (39%) in optB88-vdW and 0.16 (18%) in RPBE. On average rev-vdW-DF2 put the 7 from the gas 0.56 eV (77%) too low, the 5 splittings on the surface 0.29 eV (31%) too low and the 3 recombinations 0.28 eV (22%) too high. In rev-vdW-DF2, 29 differences between them of over 0.2 eV (0.87 on average) were 58% off, and 86% had the right sign. So rev-vdW-DF2 missed our pass mark (0.2 eV and 25%, with differences under 50% off and 85% right in sign). RPBE met it. Trends between faces are barely tested. No measured case had a halogen, a precursor or a large ligand, or was on Mo or a silicide.", "In all 26 whole reactions that were checked against tabulated enthalpies (of metal halides, carbonyls and RuO₄), all four methods put the way from the gaseous precursor to the film too far uphill, by a mean 1.6 to 1.9 eV a molecule (47% to 57% of the mean size). Their spread doesn't show this error, and how it's shared among the steps is unknown.", "A random 162 steps were searched again on PET-MAD alone, about three times as hard and from another seed. In rev-vdW-DF2 its top was over 0.1 eV lower (about 14% of a typical barrier) in 24, and that much higher in 11. Only 10 of the lower ones were converged saddles that lead to the products, and those were at most 0.5 eV lower.", "As a test of the program alone, VASP made r²SCAN+rVV10 single points on the same structures for 1099 steps of smaller fragments without spin. Its barriers differed from our DFT code's by a mean 0.004 eV (0.6% of their mean size), and by at most 0.03."], "outcome": "The top is a saddle that was converged on DFT's forces, with a negative curvature along its mode. DFT relaxations from its two sides gave the structures before and after it. Those could stop at 0.05 eV/Å, so either may be a shelf and no true minimum.", "top_above_the_reactants_eV": {"rev-vdW-DF2": 1.53, "r²SCAN+rVV10": 1.55, "optB88-vdW": 1.65, "RPBE": 1.73, "range": "0.20 eV, 12% of their mean size (0.12 eV without RPBE)"}, "reaction_energy_eV": {"rev-vdW-DF2": 0.35, "r²SCAN+rVV10": 0.29, "optB88-vdW": 0.48, "RPBE": 0.56, "range": "0.27 eV, 64% of their mean size (0.19 eV without RPBE)", "signs": "agree"}, "rates": {"about": "By transition-state theory, at kT/h over the highest in free energy of the top and the two sides, with no tunnelling, diffusion or count of equivalent paths. Where two fragments meet, a constant is per site, and is to be multiplied by both coverages. The adsorbate's atoms vibrate harmonically on a rigid slab, with imaginary modes and those under 50 cm⁻¹ raised to that, which understates the entropy of what is loosely bound.", "°C": [200, 300, 400], "forward": {"rev-vdW-DF2_zero_point_change_to_the_top_eV": -0.16, "rev-vdW-DF2_prefactor_over_the_top_at_300_°C_per_s": "2.5e+12", "log10_rate_constant_per_s": {"rev-vdW-DF2": [-2.2, 0.4, 2.2], "r²SCAN+rVV10": [-2.4, 0.2, 2.0], "optB88-vdW": [-3.4, -0.6, 1.3], "RPBE": [-4.4, -1.4, 0.7], "range": [2.2, 1.8, 1.5], "range_without_RPBE": [1.2, 1.0, 0.9]}}, "backward": {"rev-vdW-DF2_zero_point_change_to_the_top_eV": -0.1, "rev-vdW-DF2_prefactor_over_the_top_at_300_°C_per_s": "6.8e+12", "log10_rate_constant_per_s": {"rev-vdW-DF2": [1.3, 3.3, 4.8], "r²SCAN+rVV10": [0.5, 2.6, 4.2], "optB88-vdW": [1.4, 3.4, 4.9], "RPBE": [1.3, 3.4, 4.8], "range": [0.9, 0.8, 0.7], "range_without_RPBE": [0.9, 0.8, 0.7]}}}, "in_rev-vdW-DF2": {"apart": {"Mo(N(CH3)2)2*": "Mo to 4 Mo; N to 1 Mo (×2)", "O*": "O to 3 Mo", "Mo(CH3NCH2)(N(CH3)2)*": "Mo to 4 Mo; C to 3 Mo; H to 1 Mo; N to 1 Mo (×2)", "OH*": "O to 3 Mo"}, "along_the_path": {"before": {"eV_against_the_top_on_the_structures_mesh": -1.55, "parting_C16–H17_Å": 1.11, "forming_H17–O20_Å": 2.7, "bonded": "Mo to 4 Mo; N to 1 Mo (×2); O to 3 Mo"}, "top": {"eV_against_the_top_on_the_structures_mesh": 0.0, "parting_C16–H17_Å": 1.51, "forming_H17–O20_Å": 1.2, "bonded": "Mo to 4 Mo; N to 1 Mo (×2); C to 1 Mo; H to 1 Mo; O to 3 Mo"}, "after": {"eV_against_the_top_on_the_structures_mesh": -1.03, "parting_C16–H17_Å": 4.45, "forming_H17–O20_Å": 0.98, "bonded": "Mo to 4 Mo; N to 1 Mo (×2); C to 3 Mo; H to 1 Mo; O to 2 Mo"}}, "at_the_top": {"bonds_to_the_slab_Å": {"Mo1–Mo(s)": [2.4, 2.53, 2.82, 2.91], "N6–Mo(s)": [2.2], "N15–Mo(s)": [2.19], "C16–Mo(s)": [2.53], "H17–Mo(s)": [1.99], "O20–Mo(s)": [2.08, 2.12, 2.29]}, "own_bonds_Å": {"Mo1–N6": 2.15, "C2–N6": 1.48, "N6–C7": 1.48, "Mo1–N15": 2.14, "C11–N15": 1.48, "N15–C16": 1.47, "H17–O20": 1.2}, "bader_charge_e": -1.56, "bader_charges_e": {"Mo1": 0.53, "C2": 0.29, "N6": -1.1, "C7": 0.29, "C11": 0.28, "N15": -1.1, "C16": -0.03, "O20": -1.13}, "work_function_eV": {"clean": 4.84, "with_it": 3.73}, "d_band_centre_of_the_bonded_atoms_when_clean_eV": -0.21, "largest_move_of_a_slab_atom_Å": 0.22, "wavenumbers_cm-1": "1271i 70 95 98 117 149 155 174 202 215 231 250 253 266 273 286 316 323 363 408 416 493 498 534 644 862 890 983 990 1027 1055 1082 1091 1096 1107 1116 1177 1190 1336 1365 1386 1388 1403 1417 1418 1421 1430 1431 1568 2784 2844 2851 2855 2877 2905 2908 2934 2969 2975 2976", "structure_Å": "Mo1 0.00 0.00 1.91; C2 1.47 -2.37 3.14; H3 1.19 -2.15 4.19; H4 2.36 -3.04 3.15; H5 0.64 -2.92 2.67; N6 1.76 -1.13 2.40; C7 2.77 -0.38 3.17; H8 2.97 0.60 2.71; H9 3.73 -0.95 3.21; H10 2.43 -0.22 4.21; C11 -1.44 2.26 3.20; H12 -0.39 2.57 3.09; H13 -2.07 3.16 3.03; H14 -1.61 1.91 4.24; N15 -1.76 1.18 2.25; C16 -3.18 0.81 2.30; H17 -3.85 2.10 1.88; H18 -3.31 -0.29 2.22; H19 -3.61 1.05 3.30; O20 -4.05 3.19 1.42; Mo(s) -0.79 -1.25 0.02; Mo(s) -1.62 1.39 0.07; Mo(s) 2.01 -1.25 0.21; Mo(s) 1.06 1.35 0.04; Mo(s) -4.36 1.33 0.13; Mo(s) -2.57 3.89 0.07; Mo(s) -5.40 3.97 0.05"}}, "run_times": ["a search for a fragment's poses with the learned potential PET-MAD (83 atoms): 310 s on 16 vCPUs (AMD EPYC).", "a search for a step's saddles with the learned potential PET-MAD (84 atoms): 1,398 s on 16 vCPUs (AMD EPYC).", "rev-vdW-DF2 search for a saddle and its ends in our DFT code, with the learned potential PET-MAD choosing the steps (84 atoms): 1,351 s on 16 vCPUs (AMD EPYC).", "rev-vdW-DF2 relaxation of a slab in our DFT code (64 atoms): 29 s on 16 vCPUs (AMD EPYC).", "rev-vdW-DF2 single point on a slab in our DFT code, with a search for lower electronic states, 3 runs (64 to 84 atoms): 20 to 429 s each on 16 vCPUs (AMD EPYC).", "r²SCAN+rVV10 single point on a slab in our DFT code, with a search for lower electronic states, 2 runs (64 to 84 atoms): 166 to 207 s each on 16 vCPUs (AMD EPYC).", "optB88-vdW single point on a slab in our DFT code, with a search for lower electronic states, 2 runs (64 to 84 atoms): 41 to 88 s each on 16 vCPUs (AMD EPYC).", "RPBE single point on a slab in our DFT code, with a search for lower electronic states, 2 runs (64 to 84 atoms): 45 to 57 s each on 16 vCPUs (AMD EPYC).", "searches for saddles and their ends with a learned potential, and not DFT (84 atoms): 28 s on one shared H100.", "rev-vdW-DF2 force constants of an adsorbate by finite differences in our DFT code, 4 runs (84 atoms): 560 to 680 s each on 16 vCPUs (AMD EPYC)."]}